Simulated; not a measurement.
{"material": "Ti(0001) on ZrO₂(110) (polar orthorhombic hafnia structure)", "family": "metal films on ceramics with which they would react", "design": {"metal": "Ti(0001)", "substrate": "o-ZrO2(110)"}, "interface": "Ti(0001) on ZrO₂(110) (polar orthorhombic hafnia structure)", "metal_structure": "hcp", "model": "A clean film on a clean face, at 0 K. It is strained to a common cell with at least six of its atoms to a layer, and never to a smaller one or a multiple of that, even where the two lattices match, so it usually meets the face at many different sites. The work of adhesion is the work to part them, or twice the metal's surface energy if that is less. The contact angle follows from it by the Young–Dupré equation.", "method": "r²SCAN+rVV10 with PAW at 450 eV, in the DFT code. The learned potential PET-MAD searched for the face's reconstruction and the film's placing, and DFT relaxed the lowest that it found, with the ceramic's lower half held and the film's outer layers rigid. There is no dipole correction. Each material's crystal and surface energy, and an insulator's band edges, were calculated once beforehand, and aren't among this design's timed runs.", "check_against_measurements": {"summary": "This method failed its check. On 45 pairs that would react, changes in the work of adhesion were 1.3 J/m² from those of liquid drops, mostly read at second hand, where 0.45 was allowed and predicting none gives 0.94. Under half of the large changes had the right sign. The drops' works were divided by 0.78, for temperature. A real drop lies on the products of its reaction, while this film lies on the unreacted crystal. The angle was not scored, and the height and any barrier are unchecked.", "properties": {}}, "work_of_adhesion_J_per_m2": 2.69, "work_to_part_J_per_m2": 2.69, "work_to_part_before_sides_relax_J_per_m2": 4.77, "work_to_part_by_PET_MAD_J_per_m2": 2.58, "given_back_as_sides_relax_J_per_m2": {"film": 0.54, "ceramic": 1.54}, "contact_angle_degrees": 83, "metal_surface_energy_J_per_m2": 2.4, "ceramic_surface_energy_mean_of_both_faces_J_per_m2": 1.87, "first_layer_above_highest_ceramic_atom_angstrom": 1.52, "first_layer_to_nearest_ceramic_atom": {"Ti–O": {"least_angstrom": 1.88, "mean_angstrom": 2.38, "film_atoms": 10, "film_atoms_near_the_least": 6, "near_means_within_angstrom": 0.35}, "Ti–Zr": {"least_angstrom": 2.63, "mean_angstrom": 2.98, "film_atoms": 10, "film_atoms_near_the_least": 5, "near_means_within_angstrom": 0.35}}, "in_the_top_angstrom_of_a_cell_of_the_bare_face": "4 O and 2 Zr", "area_angstrom2": 74.3, "film_principal_strains": [0.0025, -0.0017], "angle_as_laid_between_film_shortest_in_plane_bond_and_face_shortest_repeat_degrees": 29.9, "k_mesh": [5, 2, 1], "electron_barrier_with_HSE06_edges_eV": 1.05, "ceramic_HSE06_gap_on_its_mesh_eV": 5.52, "barrier_range_over_the_middle_atoms_eV": 0.61, "barrier_definition": "The bulk's HSE06 conduction edge, lined up on the electrostatic potential at the slab's middle atoms, less the slab's r²SCAN+rVV10 Fermi level. The range is the span of those atoms' line-ups. That span is between single sites of a thin, relaxed slab, and isn't the mean's error. In 173 test designs the innermost atoms alone moved the mean by at most about 0.25 eV.", "bulk_HSE06_and_r2SCAN_edges_seconds_on_16_CPUs": 137, "crystals": ["ZrO₂ is indexed in Pca21, with a = 5.271 Å, b = 5.061 Å, c = 5.084 Å, as DFT relaxed it. It started from the Materials Project's entry mp-556605, which PET-MAD relaxed first."], "structure_relaxed_by_PET_MAD": {"cell_angstrom": [[0.0, 5.084, 0.0], [-14.615, 0.0, 0.0], [0.0, 0.0, 29.424]], "elements": ["O", "O", "O", "O", "O", "O", "Zr", "Zr", "Zr", "Zr", "O", "O", "O", "O", "Zr", "Zr", "Zr", "Zr", "O", "O", "O", "O", "O", "O", "O", "O", "O", "O", "O", "O", "Zr", "Zr", "Zr", "Zr", "O", "O", "O", "O", "Zr", "Zr", "Zr", "Zr", "O", "O", "O", "O", "O", "O", "O", "O", "O", "O", "O", "O", "Zr", "Zr", "Zr", "Zr", "O", "O", "O", "O", "Zr", "Zr", "Zr", "Zr", "O", "O", "O", "O", "O", "O", "Ti", "Ti", "Ti", "Ti", "Ti", "Ti", "Ti", "Ti", "Ti", "Ti", "Ti", "Ti", "Ti", "Ti", "Ti", "Ti", "Ti", "Ti", "Ti", "Ti", "Ti", "Ti", "Ti", "Ti", "Ti", "Ti", "Ti", "Ti", "Ti", "Ti", "Ti", "Ti", "Ti", "Ti", "Ti", "Ti", "Ti", "Ti", "Ti", "Ti"], "positions_angstrom": [[-2.486, 1.207, 5.5], [-9.794, 1.207, 5.5], [-6.895, 3.432, 5.522], [-14.202, 3.432, 5.522], [-2.376, 3.839, 5.686], [-9.684, 3.839, 5.686], [-4.077, 0.016, 5.941], [-11.385, 0.016, 5.941], [-0.707, 5.009, 5.969], [-8.015, 5.009, 5.969], [-5.995, 0.846, 6.035], [-13.302, 0.846, 6.035], [-4.48, 3.279, 6.818], [-11.787, 3.279, 6.818], [-2.503, 2.534, 7.251], [-9.81, 2.534, 7.251], [-6.332, 2.565, 7.267], [-13.64, 2.565, 7.267], [-0.806, 1.271, 7.598], [-8.114, 1.271, 7.598], [-3.681, 0.742, 7.717], [-10.989, 0.742, 7.717], [-0.748, 3.832, 7.718], [-8.056, 3.832, 7.718], [-5.965, 1.264, 9.092], [-13.272, 1.264, 9.092], [-3.103, 3.255, 9.13], [-10.411, 3.255, 9.13], [-5.863, 3.813, 9.201], [-13.171, 3.813, 9.201], [-0.378, 0.022, 9.422], [-7.686, 0.022, 9.422], [-4.197, 5.067, 9.591], [-11.505, 5.067, 9.591], [-2.206, 0.711, 10.001], [-9.514, 0.711, 10.001], [-0.665, 3.264, 10.515], [-8.008, 3.242, 10.466], [-6.044, 2.548, 10.874], [-13.332, 2.559, 10.914], [-2.515, 2.537, 11.017], [-9.81, 2.53, 11.032], [-4.405, 1.236, 11.284], [-11.67, 1.248, 11.309], [-7.118, 0.71, 11.39], [-14.364, 0.733, 11.373], [-4.281, 3.773, 11.319], [-11.534, 3.794, 11.408], [-2.197, 1.212, 12.659], [-9.502, 1.245, 12.848], [-6.714, 3.236, 12.783], [-13.792, 3.318, 12.855], [-2.042, 3.782, 12.769], [-9.368, 3.835, 12.877], [-3.87, -0.064, 12.973], [-11.184, -0.031, 13.067], [-0.392, 4.988, 13.073], [-7.649, 5.081, 13.184], [-5.688, 0.497, 13.9], [-12.779, 0.708, 14.008], [-4.17, 3.046, 13.867], [-11.428, 3.469, 14.685], [-2.303, 2.404, 14.493], [-9.363, 2.569, 14.555], [-5.944, 2.509, 14.601], [-13.476, 2.573, 14.875], [-0.522, 1.188, 14.659], [-7.777, 1.251, 15.118], [-3.121, 0.433, 14.845], [-10.467, 0.956, 15.376], [-0.77, 3.691, 15.217], [-7.706, 3.828, 15.283], [-9.128, 5.048, 16.538], [-7.645, 7.58, 17.01], [-12.054, 5.099, 16.208], [-10.849, 7.688, 16.844], [-14.871, 5.275, 16.4], [-13.356, 7.328, 17.575], [-18.004, 5.322, 16.656], [-16.195, 8.024, 17.215], [-20.942, 5.055, 16.489], [-19.256, 7.811, 17.22], [-10.717, 5.624, 18.969], [-9.178, 8.153, 19.211], [-13.554, 5.242, 19.12], [-11.88, 8.141, 19.435], [-16.387, 5.597, 18.961], [-15.099, 8.101, 19.504], [-19.49, 5.602, 19.104], [-17.898, 8.163, 19.376], [-7.737, 5.558, 19.017], [-20.87, 8.216, 19.312], [-9.133, 4.711, 21.611], [-7.671, 7.253, 21.611], [-12.056, 4.711, 21.611], [-10.594, 7.253, 21.611], [-14.979, 4.711, 21.611], [-13.517, 7.253, 21.611], [-17.902, 4.711, 21.611], [-16.44, 7.253, 21.611], [-20.825, 4.711, 21.611], [-19.363, 7.253, 21.611], [-10.594, 5.558, 23.924], [-9.133, 8.101, 23.924], [-13.517, 5.558, 23.924], [-12.056, 8.101, 23.924], [-16.44, 5.558, 23.924], [-14.979, 8.101, 23.924], [-19.363, 5.558, 23.924], [-17.902, 8.101, 23.924], [-7.671, 5.558, 23.924], [-20.825, 8.101, 23.924]]}, "structure_relaxed_by_DFT": {"cell_angstrom": [[0.0, 5.084, 0.0], [-14.615, 0.0, 0.0], [0.0, 0.0, 29.424]], "elements": ["O", "O", "O", "O", "O", "O", "Zr", "Zr", "Zr", "Zr", "O", "O", "O", "O", "Zr", "Zr", "Zr", "Zr", "O", "O", "O", "O", "O", "O", "O", "O", "O", "O", "O", "O", "Zr", "Zr", "Zr", "Zr", "O", "O", "O", "O", "Zr", "Zr", "Zr", "Zr", "O", "O", "O", "O", "O", "O", "O", "O", "O", "O", "O", "O", "Zr", "Zr", "Zr", "Zr", "O", "O", "O", "O", "Zr", "Zr", "Zr", "Zr", "O", "O", "O", "O", "O", "O", "Ti", "Ti", "Ti", "Ti", "Ti", "Ti", "Ti", "Ti", "Ti", "Ti", "Ti", "Ti", "Ti", "Ti", "Ti", "Ti", "Ti", "Ti", "Ti", "Ti", "Ti", "Ti", "Ti", "Ti", "Ti", "Ti", "Ti", "Ti", "Ti", "Ti", "Ti", "Ti", "Ti", "Ti", "Ti", "Ti", "Ti", "Ti", "Ti", "Ti"], "positions_angstrom": [[-2.486, 1.207, 5.5], [-9.794, 1.207, 5.5], [-6.895, 3.432, 5.522], [-14.202, 3.432, 5.522], [-2.376, 3.839, 5.686], [-9.684, 3.839, 5.686], [-4.077, 0.016, 5.941], [-11.385, 0.016, 5.941], [-0.707, 5.009, 5.969], [-8.015, 5.009, 5.969], [-5.995, 0.846, 6.035], [-13.302, 0.846, 6.035], [-4.48, 3.279, 6.818], [-11.787, 3.279, 6.818], [-2.503, 2.534, 7.251], [-9.81, 2.534, 7.251], [-6.332, 2.565, 7.267], [-13.64, 2.565, 7.267], [-0.806, 1.271, 7.598], [-8.114, 1.271, 7.598], [-3.681, 0.742, 7.717], [-10.989, 0.742, 7.717], [-0.748, 3.832, 7.718], [-8.056, 3.832, 7.718], [-5.965, 1.264, 9.092], [-13.272, 1.264, 9.092], [-3.103, 3.255, 9.13], [-10.411, 3.255, 9.13], [-5.863, 3.813, 9.201], [-13.171, 3.813, 9.201], [-0.378, 0.022, 9.422], [-7.686, 0.022, 9.422], [-4.197, 5.067, 9.591], [-11.505, 5.067, 9.591], [-2.206, 0.711, 10.001], [-9.514, 0.711, 10.001], [-0.671, 3.233, 10.464], [-8.01, 3.224, 10.423], [-6.043, 2.545, 10.892], [-13.342, 2.55, 10.941], [-2.516, 2.532, 11.045], [-9.814, 2.539, 11.049], [-4.398, 1.239, 11.274], [-11.656, 1.264, 11.288], [-7.096, 0.682, 11.379], [-14.35, 0.692, 11.356], [-4.279, 3.785, 11.278], [-11.53, 3.807, 11.413], [-2.156, 1.188, 12.641], [-9.484, 1.256, 12.823], [-6.718, 3.203, 12.758], [-13.817, 3.254, 12.845], [-2.006, 3.767, 12.746], [-9.35, 3.838, 12.845], [-3.843, -0.09, 12.969], [-11.171, -0.02, 13.113], [-0.367, 4.986, 13.115], [-7.624, 5.052, 13.205], [-5.664, 0.391, 13.955], [-12.839, 0.66, 13.922], [-4.138, 2.945, 13.668], [-11.385, 3.438, 14.655], [-2.329, 2.379, 14.489], [-9.353, 2.552, 14.517], [-5.857, 2.516, 14.596], [-13.494, 2.542, 14.883], [-0.545, 1.177, 14.691], [-7.756, 1.241, 15.064], [-3.093, 0.354, 14.809], [-10.479, 0.859, 15.271], [-0.79, 3.704, 15.193], [-7.725, 3.819, 15.204], [-9.164, 5.162, 16.688], [-7.62, 7.62, 16.918], [-12.015, 4.948, 16.254], [-10.877, 7.54, 16.766], [-14.808, 5.273, 16.444], [-13.412, 7.517, 17.51], [-18.086, 5.226, 16.638], [-16.249, 8.077, 17.134], [-20.917, 5.106, 16.366], [-19.347, 7.684, 17.158], [-10.701, 5.835, 19.008], [-9.197, 8.285, 19.044], [-13.547, 5.525, 19.162], [-11.89, 8.368, 19.268], [-16.418, 5.78, 18.898], [-15.093, 8.329, 19.372], [-19.452, 5.733, 19.08], [-17.872, 8.351, 19.266], [-7.639, 5.783, 19.008], [-20.884, 8.45, 19.165], [-9.127, 4.915, 21.503], [-7.666, 7.457, 21.503], [-12.05, 4.915, 21.503], [-10.589, 7.457, 21.503], [-14.973, 4.915, 21.503], [-13.512, 7.457, 21.503], [-17.896, 4.915, 21.503], [-16.435, 7.457, 21.503], [-20.819, 4.915, 21.503], [-19.358, 7.457, 21.503], [-10.589, 5.762, 23.816], [-9.127, 8.305, 23.816], [-13.512, 5.762, 23.816], [-12.05, 8.305, 23.816], [-16.435, 5.762, 23.816], [-14.973, 8.305, 23.816], [-19.358, 5.762, 23.816], [-17.896, 8.305, 23.816], [-7.666, 5.762, 23.816], [-20.819, 8.305, 23.816]]}, "notes_on_the_results": {"warnings": ["The ceramic's top, from which the height is taken, is at its highest O, and 0.31 Å above the bare face's. Of the atoms in its outer 1 Å, 5 of 8 O have risen by 0.23 to 0.34 Å, 1 of 4 Zr has risen by 0.37 Å and 2 of 8 O have sunk by 0.13 to 0.76 Å. The rest have kept their heights within 0.1 Å.", "By PET-MAD's energies of known phases, these two would react, by 0.12 eV an atom. This is their contact before any new phase has grown."]}, "run_times": ["search of a film's placings with PET-MAD (112 atoms): 163 s on 16 vCPUs (AMD EPYC).", "r²SCAN+rVV10 relaxation of a slab, 5 runs (40 to 112 atoms): 25 to 1,368 s each on 16 vCPUs (Intel Xeon).", "r²SCAN+rVV10 levels of a slab (112 atoms): 80 s on 16 vCPUs (Intel Xeon)."]}